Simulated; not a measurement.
{"formula": "Cs2MoCl6", "space_group": "Fm-3m", "property": "orbital make-up of the electronic states", "method": {"name": "r²SCAN+U+rVV10 (U = 2.7 eV on Mo), with Löwdin's projections of the states", "program": "our DFT code", "known_error": "In our tests on eleven compounds of Cr to Ni, VASP's U, which acts on other orbitals than our DFT code's, gave the d states 1 to 9 points more of the valence edge, in one made the lowest empty state another band's, and moved the d states' centre up by up to 0.4 eV and the anion's p down by up to 0.6 in the five where those were compared, while another choice of orbitals often changes a share by 10 to 60% of itself."}, "notes": ["Our DFT code projects the states on free atoms' orbitals, made orthogonal by Löwdin's method, and our own script averages over energy, so counts and shares are approximate.", "A shell's centre is the mean energy of the middle 80% of its filled states, over all its element's atoms, and its marks are the means around their 10% and 90% points. Its count includes its share of the bonds, so a formally empty shell has one too.", "Energies are from the valence-band top, and states are counted down to −17 eV. A shell may have gaps between its marks, so its centre is a mean and needn't be a level. Weight in a distant band can pull a mark far out, and the centre too.", "The U lowers the filled states of the shell that it acts on and raises the empty ones, so these figures depend on its size.", "The shares of the highest filled and the lowest empty state are means over any states that are degenerate with them. Those within 0.3 eV can differ, since a flatter band nearby can outweigh that state.", "The rest of the states lies in shells that aren't named, such as most elements' outer s, or in no orbital, as between the atoms. Most metals' empty p shells aren't projected on, so their neighbours' counts and shares take in part of that weight.", "The empty d shell of Cs isn't projected on, so the other atoms' shares take in part of that weight.", "These states are calculated without spin–orbit coupling, which would split Cs 5p.", "The remaining notes are on the crystal's structure and ground state.", "r²SCAN+U+rVV10 can choose the wrong magnetic order, or give one to a crystal that really has none."], "caution": "The crystal's structure or ground state is in some doubt; see the notes after the results.", "structure": {"cell": {"a": 10.196}, "sites": [["Cs", "8c", 0.25, 0.25, 0.25], ["Mo", "4a", 0, 0, 0], ["Cl", "24e", 0.2356, 0, 0]], "relaxed_in": "r²SCAN+U+rVV10 (U = 2.7 eV on Mo)", "starting_structure": "a measured one from the Crystallography Open Database"}, "values": {"filled_shells": {"Cs 5p": {"electrons_per_atom": 6.0, "centre_eV": -6.35, "lower_mark_eV": -6.5, "upper_mark_eV": -5.8}, "Mo 4d": {"electrons_per_atom": 4.4, "centre_eV": null, "lower_mark_eV": null, "upper_mark_eV": -0.2}, "Cl 3p": {"electrons_per_atom": 5.5, "centre_eV": -1.99, "lower_mark_eV": -3.7, "upper_mark_eV": -0.9}}, "shares_within_0.3_eV_of_the_valence_band_top_percent": {"Cl 3p": 58, "Mo 4d": 39, "the rest": 3}, "shares_within_0.3_eV_of_the_conduction_band_bottom_percent": {"Mo 4d": 69, "Cl 3p": 28, "the rest": 3}, "shares_of_the_highest_filled_state_percent": {"Cl 3p": 60, "Mo 4d": 38, "the rest": 2}, "shares_of_the_lowest_empty_state_percent": {"Mo 4d": 69, "Cl 3p": 28, "the rest": 3}, "other_spins_edge_below_the_valence_band_top_eV": 0.66, "other_spins_edge_above_the_conduction_band_bottom_eV": 1.17, "top_and_bottom_have_opposite_spins": false}, "ground_state": {"method": "r²SCAN+U+rVV10", "program": "our DFT code", "energy_above_hull_meV_per_atom": 0, "magnetic_order": "ferromagnetic", "kind_of_order_is_decided_in_this_method": false}, "notes_on_the_results": {"notes": ["Part of Mo 4d lies far down, among the s bands, which pull its lower mark down to −7.9 eV, and can pull its centre too, which comes out at −3.22 eV, so neither is given as a value.", "The highest energy at which Cs 5p holds most of the states is −6.22 eV, and the next band begins 1.90 eV above that.", "The remaining notes are on the crystal's structure and ground state.", "The magnetic order is undecided, since the lowest states are too close to rank with confidence. The spins lie 7.2 Å or more apart and hardly couple, so they would be paramagnetic at all but the lowest temperatures.", "The gap depends on the order: in r²SCAN+U+rVV10 and on the same k-points, another state, with opposed spins and no net moment, has a gap that is 0.14 eV wider.", "The electrons with a U may settle in several states, and this is the lowest that a search found in this cell.", "The gap in r²SCAN+U+rVV10 may be too narrow, but a U on Mo or W can also open a gap in a crystal that is really a metal."]}, "run_times": {"this_property": ["Our DFT code, r²SCAN+U+rVV10 single point with density of states (9 atoms, 5×5×5 k-mesh, 10×10×10 k-mesh for the density of states, spin-polarised): 25 s on 16 vCPUs (AMD EPYC)."]}}